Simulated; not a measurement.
{"formula": "Pd7Pt2", "space_group": "P-31m", "property": "magnetic ordering temperature, exchange couplings and magnons", "method": {"name": "r²SCAN linear response, with a classical Monte Carlo", "program": "The DFT code and UppASD 6.0.2"}, "notes": ["The spins are turned slightly, with all the electrons free to relax, and the energy is mapped on E = −Σ J e·e over pairs of unit vectors, so a positive J favours parallel spins.", "The Curie–Weiss temperature is much rougher than an ordering temperature, and can have the wrong sign where couplings compete.", "A coupling's neighbours are the number of such pairs that an atom of its first site has, on average.", "An element's sites are numbered as they come in the structure.", "The values leave out spin–orbit coupling.", "The remaining notes are on the crystal's structure and ground state.", "The magnetic orders were compared without spin–orbit coupling, which is strong on Pt, and can change which is lowest."], "caution": "Some of these results are doubtful; see the notes after them.", "values": {"curie_temperature_K": 358, "mean_field_temperature_K": 454, "curie_weiss_temperature_K": 454, "model_keeps_the_order": true, "magnon_bandwidth_meV": 802, "spin_wave_stiffness_meV_Å2": 557, "exchange_stiffness_pJ_per_m": 6.0, "mean_spins_with_what_they_induce_μB": {"Pd1": 0.33, "Pd2": 0.41, "Pt": 0.44}, "chief_couplings": [{"pair": "Pd2–Pd2", "distance_Å": 2.77, "neighbours": 9, "J_meV": 8.9}, {"pair": "Pd2–Pd2", "distance_Å": 3.91, "neighbours": 2, "J_meV": 1.4}, {"pair": "Pd2–Pd2", "distance_Å": 3.91, "neighbours": 1, "J_meV": 0.4}, {"pair": "Pd2–Pd2", "distance_Å": 5.53, "neighbours": 6, "J_meV": 2.5}, {"pair": "Pd2–Pd2", "distance_Å": 5.56, "neighbours": 2, "J_meV": 3.0}, {"pair": "Pd2–Pd2", "distance_Å": 5.56, "neighbours": 1, "J_meV": 2.1}, {"pair": "Pd1–Pt", "distance_Å": 2.77, "neighbours": 6, "J_meV": 7.0}, {"pair": "Pt–Pt", "distance_Å": 2.77, "neighbours": 3, "J_meV": 14.3}, {"pair": "Pd2–Pt", "distance_Å": 2.78, "neighbours": 2, "J_meV": 9.9}, {"pair": "Pd1–Pd2", "distance_Å": 2.78, "neighbours": 6, "J_meV": 5.6}]}, "structure": {"cell": {"a": 4.792, "c": 6.803}, "sites": [["Pd", "1a", 0, 0, 0], ["Pd", "6k", 0.3338, 0, 0.3342], ["Pt", "2c", "1/3", "2/3", 0]], "relaxed_in": "r²SCAN", "starting_structure": "a calculated one from the Alexandria database"}, "ground_state": {"method": "r²SCAN", "program": "dft", "energy_above_hull_meV_per_atom": 7, "magnetic_order": "ferromagnetic"}, "notes_on_the_results": {"notes": ["In this calculation it is a metal.", "All of one atom's couplings add up to: Pd1 +86.4, Pd2 +118, Pt +128 meV. The model fades them out between 12 and 24 Å, and each sum is of the faded ones, though the chief couplings are given whole.", "In the model this order is stable against every small turn, so no spiral, canting or other order lies lower.", "Moments this small change their size as they turn, which the model leaves out, so the temperatures may be wrong by a factor of two or more.", "The magnons are from linear spin-wave theory without anisotropy. Their stiffness is the geometric mean of three principal values that run from 470 to 780 meV Å². The higher magnons would be broadened by the electrons' spin flips. The model holds these small moments at a fixed size, so its magnons may be far off.", "The response is on a k-mesh of 648 points, with a smearing of 0.1 eV.", "A metal's distant couplings converge slowly. In our test on 142 metals of up to 16 atoms, by the force theorem, a k-mesh 1.5 times as fine, with the couplings faded out by 36 Å, changed the mean-field temperature by a median 1%. It changed those stiffnesses and magnon speeds that we would give as values by a median 3%, and one in ten by over 14%, and it reversed the order's stability against small turns in 9 of the metals.", "The remaining notes are on the crystal's structure and ground state.", "DFT often gives a metal weak moments that the real one lacks, so this one's may not be real.", "Spin–orbit coupling takes the ground state's largest spin moment from 0.42 to 0.24 μB."]}, "run_times": {"this_property": ["r²SCAN single point (9 atoms, 144 k-points, spin-polarised, light settings): 12 s on 4 vCPUs (AMD EPYC).", "r²SCAN single point with exchange couplings (9 atoms, 648 k-points, spin-polarised): 14 min on 16 vCPUs (Intel Xeon).", "UppASD, classical Heisenberg Monte Carlo temperature scan with the model's ground state and spin waves (9 spins and 17,433 couplings per cell, supercells of some thousands of spins): 15 min on 4 vCPUs (AMD EPYC).", "Together these used 4.6 vCPU-hours."]}}